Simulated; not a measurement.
{"formula": "Cu2CdGeSe4", "space_group": "I-42m", "property": "point defect", "of": {"defect": "Ge on Cu's site"}, "method": {"name": "HSE06 supercell at one k-point, with the atoms held where r²SCAN left them after a search in PBEsol, and corrected for its size", "program": "VASP 6.6.1, with our DFT code for the band gap and the permittivities, our DFT code for the step to the valence-band top, and pydefect 0.10.1 for the correction", "known_error": "This sort of defect wasn't checked systematically, but donors' levels deeper than 0.1 eV were 0.3 eV from measured ones on average, and anion vacancies' 0.5 eV. Any check of this hybrid's levels against measurement, here or in the notes, used r²SCAN's step from the supercell's highest filled level to the valence-band top. None was repeated with the hybrid's own step, which is used here. That step is calculated in our DFT code, and is taken to be the same in VASP."}, "notes": ["A shallow level's depth isn't the hybrid's own, since the model takes its mass and permittivity from the study in r²SCAN.", "The remaining notes are on the crystal's structure and ground state.", "r²SCAN puts Cu's and Ag's filled d levels too high, so such a compound's gap is typically 0.6 to 1.1 eV too narrow, and can close."], "caution": "Some of these results are doubtful; see the notes after them.", "values": {"host_band_gap_eV": 0.85, "stable_charges": [2, 1, 0], "further_charges_may_be_stable": true, "transition_levels": [{"charges": "+2/+1", "above_valence_band_eV": 0.04, "below_conduction_band_eV": 0.8}, {"charges": "+1/0", "above_valence_band_eV": 0.85, "below_conduction_band_eV": 0.0, "kind": "shallow donor"}]}, "structure": {"cell": {"a": 5.773, "c": 11.081}, "sites": [["Cu", "4d", 0, 0.5, 0.25], ["Cd", "2a", 0, 0, 0], ["Ge", "2b", 0, 0, 0.5], ["Se", "8i", 0.2307, 0.2307, 0.3648]], "relaxed_in": "r²SCAN", "starting_structure": "a calculated one from the Materials Project"}, "ground_state": {"method": "r²SCAN", "program": "our DFT code", "energy_above_hull_meV_per_atom": 3, "magnetic_order": "none"}, "notes_on_the_results": {"notes": ["Charges from +3 to +1 were calculated, in a supercell of 48 atoms whose images lie 10.7 Å apart. There, at one mean-value k-point, away from Γ, VASP relaxed twelve defect structures with PBEsol, and then, with r²SCAN, the best at each charge that the defect held. A relaxation stops, often at its first step in the second functional, once it is predicted to gain under 4 meV more in the first or 8 meV in the second, and that gain is counted. One that runs out of steps may have up to 50 meV left. The size correction (after Kumagai and Oba) uses a static permittivity of 13.2 to 13.5 by axis, from our DFT code's perturbation theory with r²SCAN. That functional gives this crystal a direct gap of only 0.16 eV, so the permittivity is a rough one, from a coarse k-mesh that avoids the points of high symmetry.", "VASP then ran HSE06 on three of the defect's structures and on the perfect cell, with the atoms held. Those are the states that were stable in r²SCAN or might become so, and the hybrid hasn't tested any other charge. The valence-band top is the perfect cell's highest level, moved by HSE06's own step from its k-point to the true top, and the gap of 0.8 eV is HSE06's by our DFT code. The step from the perfect cell's highest filled level to the valence-band top is 0.19 eV, by two HSE06 runs in our DFT code on r²SCAN's structures: the perfect supercell at its one k-point, and the crystal's own cell on a k-mesh. Having only one k-point shifts that level, usually downwards through the exact exchange, and counting the step from it cancels that error.", "As the Fermi level rises through the gap, the defect's charge goes from +2 to +1, then 0. (+2/+1) lies 0.04 eV above the valence-band top and 0.80 eV below the conduction-band bottom. (+1/0) is shallow: no supercell had that charge, and a hydrogen-like model with a calculated band mass of 0.082 free-electron masses binds it by under 0.01 eV. No negative state was found to be stable in the gap.", "Counting from the valence-band top, the study from r²SCAN's energies, in the same gap, has (+3/+2) at 0.02 eV; (+2/+1) at 0.21 eV; (+1/0) shallow, under 0.01 eV from the conduction-band bottom by a hydrogen-like model.", "At a charge of +2, with one unpaired electron and 74% of the atoms' spin on one Ge and four Se, it has 4 Se at 2.59 Å, where Cu had 4 Se at 2.41 Å. At a charge of +1, it has 3 Se at 2.52 to 2.66 Å, 1 Cu at 2.74 Å and 1 Cd at 2.98 Å, where Cu had 4 Se at 2.41 Å (of which 1 Se is now 3.90 Å away), and lies 1.7 Å off the site.", "No run was made at a charge of 0, so a deeper state there isn't ruled out. No run was made at a negative charge, since the search stops where PBEsol shows no level of the defect's own for more electrons, so such a state isn't ruled out. That near the valence-band top, and at so high a charge, (+2/+1) may not lie in the gap at all, given the error of the correction for the cell's size.", "With so narrow a gap in r²SCAN the bands are far from parabolic, so the band mass is rough, and so is a shallow level's depth. Only the nearest neighbours are listed, so longer bonds may be left out.", "The remaining notes are on the crystal's structure and ground state.", "An estimate puts this formula's other structure higher. It rests on a stored DFT result in our DFT code's r²SCAN+rVV10, shifted by a fit to the scale of our DFT code's r²SCAN. Only the shift depends on a structure that a learned potential relaxed."]}, "run_times": {"this_property": ["Our DFT code, r²SCAN single point (8 atoms, 75 k-points): 8 s on 4 vCPUs (AMD EPYC).", "Our DFT code, HSE06 single point with band energies, 2 runs (8 atoms, 75 k-points): 41 s (bands at 1 k-point) and 57 s (bands at 3 k-points) on 16 vCPUs (AMD EPYC).", "Our DFT code, HSE06 single point (8 atoms, 75 k-points): 34 s on 16 vCPUs (AMD EPYC).", "Our DFT code, r²SCAN single point with band energies (8 atoms, 5×5×5 k-mesh, bands at 4 k-points): 15 s on 4 vCPUs (AMD EPYC).", "Our DFT code, r²SCAN DFPT permittivity and Born charges with their ground state (8 atoms, 75 k-points): 18 min on 4 vCPUs (AMD EPYC).", "Our DFT code, r²SCAN DFPT Γ-point phonons with their ground state (8 atoms, 75 k-points): 13 min on 16 vCPUs (AMD EPYC).", "pydefect, finite-size charge corrections, 18 runs: 2 to 3 s each on 4 vCPUs (AMD EPYC), summing to 41 s.", "Our DFT code, HSE06 single point of the perfect supercell for the step to the valence-band top (48 atoms, 1 k-point): 25 s on 16 vCPUs (Intel Xeon).", "Our DFT code, HSE06 single point with band edges for the step to the valence-band top (8 atoms, 125 k-points): 22 s on 16 vCPUs (Intel Xeon).", "Its runs, timed or not, include those on the perfect crystal, and the semilocal search for the defect's structures."]}}